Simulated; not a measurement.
{"film": "amorphous In–Ga–Zn oxide (In:Ga:Zn = 1:2:1)", "defect": "an added H₂ molecule", "series": "H₂ molecules in amorphous In–Ga–Zn oxide (In:Ga:Zn = 1:2:1), from site to site", "method": "Plane-wave PAW DFT in our DFT code, at the one k-point (¼, ¼, ¼) and at the film's own fixed lattice. r²SCAN found the structures, with the middle of a smooth cutoff at 330 eV in the searches and then at 540 eV. HSE06, DD-PBE0 and HISS are single points at those structures, at 510 eV. DD-PBE0 has 1/ε∞ = 0.287 of exact exchange, by the film's calculated ε∞, and HISS is a double range-separated hybrid. An even number of electrons was relaxed without spin, and then tested for a lower magnetic state in r²SCAN, but in the hybrids only at saddles with a narrow gap. \"HSE06, relaxed\" is no single point, but has each structure converged again in HSE06. At each charge DFT relaxed starting structures about the site, and for a full shell that stayed there a learned potential proposed more. The lowest form at the site was taken, which needn't be the lowest in the cell. Where hops were searched, it then settled, step by step, into any lower minimum that it reaches with its electrons kept, either over less than 0.2 eV or, if that minimum is no hop away, by a way no higher than its lowest hop. Values are for the settled form unless they say otherwise. Only intact H₂ was searched, and a split pair may lie lower. Its turning is treated as a harmonic vibration, which is crude in a wide void. A formation energy has the Fermi level at the conduction edge, counts O from ½O₂ and H from ½H₂ at rest, and has Kumagai and Oba's correction for a charge's images. A level (q/q′) is the Fermi level at which those charges tie. Levels are counted from the same method's conduction edge in the perfect cell, with its atoms at rest, so a negative one is in the gap and a positive one in the band. That edge is at Γ, from a 2×2×2 mesh. Electrons that spread over more than a quarter of the atoms are the band's, and give no value. Atoms' shares and charges, lengths and harmonic wavenumbers are r²SCAN's. A free energy adds the ideal gas and three modes for each atom that comes or goes, and no other change in the film's vibrations or edges. To see whether the glass itself had relaxed, each full shell's form was undone, with any missing O put back in the best of up to 25 holes. A form one hop away wasn't, and may include such a gain. It's the end of one of the lowest few hops, and others may end lower. In, Ga and Zn count as bonded to O within 2.65, 2.35 and 2.5 Å, and to H within 2.45, 2.2 and 2.25. A bond to O is broken or made if it passes that by 0.15 Å on both sides. Coordinates are in Å from the O, the vacant site, the H or the middle of two H.", "film's_making": "The film is modelled by 8 cubic, periodic and stoichiometric cells of 171 atoms, with no surface and no hydrogen of their own. A learned potential cooled each from a melt, at 10 K/ps from 1,900 to 700 K, at no pressure. r²SCAN relaxed the cells to zero pressure, though a cube keeps a shear stress of about 1 GPa, and aged them: it put a vacancy (neutral, and +2) or a proton at each O, or a hydride beside each metal atom, relaxed, undid that and relaxed again, and kept any form that was over 0.04 eV lower with no O–O or metal–metal bond. A wider search can still find lower ones. A sputtered or ALD film isn't made so, and its structure may differ.", "known_errors": "At 34 sites r²SCAN's search was repeated with twice the effort and another seed. Of their 60 forms, 49 kept their energy within 0.05 eV. Seven came out lower, by up to 0.4 eV (about 30% of r²SCAN's gap), and four higher, by up to 0.75. Forms in five compositions were relaxed again in cells eight times as large, in r²SCAN at the lower cutoff and with no new search. Some bare vacancies then gave their electrons to the band, and fell by 0.4 to 1.5 eV (30% of r²SCAN's gap or more), so the small cell can hold forms that a film wouldn't. They were all three neutral ones whose filled level lay within 0.3 eV of the conduction edge, three of 13 from there to 0.7, and seven of nine at +1 within 0.6, but none of 13 deeper forms. With electrons kept at the defect, 39 levels moved by 0.05 eV (root mean square; 4% of that gap), and 81 formation energies by 0.06, but 20 others, in which more than five atoms move over 0.5 Å, by 0.18 (15%). At the same structures, 16 r²SCAN levels differed in VASP by 0.04 eV, and 40 formation energies by 0.07 (root mean squares; 3 and 5% of the gap). From each method's conduction edge, 29 levels lay on average 0.57 eV higher in r²SCAN than in the RPA with G₀W₀'s edge, and 0.40 higher in HSE06 (19 and 14% of G₀W₀'s gap). DD-PBE0's and HISS's differed from the RPA's by 2 and 5% of it (root mean squares), though their gaps are 17% wider.", "lab_check": "We found no measured energy of H₂ in such a film, so that is unchecked. In crystalline ZnO, r²SCAN's harmonic H–H stretch was 1.4% under the one that measured lines imply.", "cell": {"atoms": "In18 Ga36 Zn18 O99", "side_Å": 12.86, "film's_density_g/cm³": 5.66}, "site": "cell 1, site 104, an O that was chosen beside its cell's widest void", "cell's_gap_eV": {"r²SCAN": 1.49, "HSE06": 2.67, "DD-PBE0": 3.74, "HISS": 3.58, "HSE06, relaxed": 2.74}, "charges": [{"charge": "0", "starting_structures": "33, of which 8 went to another place or bonding", "hydrogen_is": "H₂", "hydrogen": [{"nearest_O_Å": 2.422, "other_H_Å": 0.747, "Bader_charge_e": -0.05}, {"nearest_O_Å": 2.172, "other_H_Å": 0.747, "Bader_charge_e": 0.03}], "from_the_chosen_site_Å": 2.46, "film's_change": {"furthest_move": "O by 0.19 Å"}, "atoms_within_3.5_Å_xyz": "H -0.36 -0.11 -0.02; H 0.36 0.11 0.02; O 2.14 1.32 0.31; O -0.56 2.10 1.44; Ga -0.92 -2.24 -1.16; O -0.44 -0.94 -2.50; O -2.44 -0.92 -0.95; O -0.75 -2.61 0.71; O 0.50 -0.56 2.71; Ga -0.83 0.78 2.63; Zn 3.13 -0.31 0.66; Ga -2.02 0.05 -2.51; Ga 1.20 -0.47 -3.08; In 1.09 -2.60 1.83; O -2.43 -0.07 2.33; O -1.92 1.87 -2.21", "H's_wavenumbers_cm⁻¹": [4305, 604, 499, 399, 344, 253], "formation_energy_eV": {"r²SCAN": 0.17, "HSE06": 0.27, "DD-PBE0": 0.26, "HISS": 0.21, "HSE06, relaxed": 0.27}, "to_add_for_a_free_energy_eV": {"for its H, against 0.05 bar of H₂": {"100 °C": 0.59, "250 °C": 0.8, "400 °C": 1.0}}}], "note_on_the_runs": "A run of rough relaxations has up to four, with the time of all and the steps of the longest.", "run_times": ["rough r²SCAN relaxations of a search, in our DFT code, 11 runs (171 to 173 atoms): 49 to 530 s each on 8 vCPUs (AMD EPYC).", "relaxations with a learned potential, and not DFT (173 atoms): 8 s on one shared H100.", "r²SCAN relaxation and single point, in our DFT code (173 atoms): 275 s on 8 vCPUs (AMD EPYC).", "single points in HSE06, DD-PBE0, HISS, with the search for lower states, in our DFT code, 2 runs (171 to 173 atoms): 40 to 50 s each on one H200.", "HSE06 relaxation and single point, in our DFT code, 2 runs (171 to 173 atoms): 20 to 23 s each on one H200.", "r²SCAN force constants by finite differences, in our DFT code (173 atoms): 487 s on 8 vCPUs (AMD EPYC).", "the molecule H₂ in each method, in our DFT code (2 atoms): 43 s on one H200.", "r²SCAN relaxation and single point, in our DFT code (171 atoms): 17 s on one H200.", "single points in r²SCAN, HSE06, DD-PBE0, HISS, with the search for lower states, in our DFT code (171 atoms): 133 s on one H200.", "single points in HSE06, with the search for lower states, in our DFT code (171 atoms): 36 s on one H200."]}